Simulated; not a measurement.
{"series": "A metal's adatom takes a ligand from the terrace and desorbs (the metal and its face: Nb on Nb(110); the element that it takes: Cl; its other ligands, which are O atoms: 1; the atoms of that element on the cell's terrace: 4)", "what_changes": "the atoms of that element that it already has", "about": "These values are gathered from the members' own records, and the series may have further members that aren't given here. A pair of members is compared in the methods that have both. The methods disagree on it if two put it in opposite orders, each by more than any stated margin, and it's otherwise too close to tell if one is within that margin. Signs are counted likewise. A percentage is null where the mean size is within the margin. Agreement between methods doesn't show that they're right.", "quantities": [{"quantity": "the barrier to the ligand's uptake, from the lowest earlier minimum, in eV", "methods_and_checks": ["Plane-wave PAW DFT on slabs in the DFT code, with no zero-point terms. A learned potential proposed the structures, r²SCAN+rVV10 converged them, and any other method is a single point on those. This sort of step hasn't been checked against measurements. In a related check of 14 measured bonds of H, O, Cl and I atoms to metals, r²SCAN+rVV10 overbound by a mean 12% (28% in the four with a halogen), where RPBE erred by 5%. RPBE has no dispersion term, so can put a state that dispersion binds, as it does a large adsorbed molecule, far too high. The methods' agreement is therefore also counted without it. Each member's path starts from just one arrangement. So a difference of several tenths of an eV, or as much as a barrier itself, may only reflect the side from which the ligand comes, or a missed path."], "members": [{"member": "0", "note": "Its own record lists a doubt. The barrier's saddle is that of the approach across the terrace, with the new bond's atoms still 4.4 Å apart. The new bond forms over another saddle than the barrier's, which r²SCAN+rVV10 puts at +0.41 eV from the surface before the step.", "r²SCAN+rVV10": 0.44, "rev-vdW-DF2": 0.39, "RPBE": 0.34}, {"member": "1", "note": "Its own record lists a doubt.", "r²SCAN+rVV10": 0.57, "rev-vdW-DF2": 0.51, "RPBE": 0.52}, {"member": "2", "note": "Its own record lists a doubt. It counts from a form of the surface 0.41 eV below the prepared one. One of its adsorbed product's ligands still sits in a hollow of the terrace. The barrier's saddle is that of the approach across the terrace, with the new bond's atoms still 4.0 Å apart.", "r²SCAN+rVV10": 0.53, "rev-vdW-DF2": 0.42, "RPBE": 0.33}], "agreement": {"margin": 0.03, "all methods but RPBE": {"on_each_member's_sign": {"agree": 3, "disagree": 0}, "on_each_pair's_order": {"agree": 2, "disagree": 0, "too_close_to_tell": 1}}, "all methods": {"on_each_member's_sign": {"agree": 3, "disagree": 0}, "on_each_pair's_order": {"agree": 2, "disagree": 0, "too_close_to_tell": 1}}, "rev-vdW-DF2 against r²SCAN+rVV10": {"on_each_member's_sign": {"agree": 3, "disagree": 0}, "on_each_pair's_order": {"agree": 2, "disagree": 0, "too_close_to_tell": 1}, "mean_difference": -0.0733, "mean_absolute_difference_as_percent_of_the_mean_size": 14.3, "mean_absolute_difference_in_changes_between_members_as_percent_of_their_mean_size": 46.2}, "RPBE against r²SCAN+rVV10": {"on_each_member's_sign": {"agree": 3, "disagree": 0}, "on_each_pair's_order": {"agree": 2, "disagree": 0, "too_close_to_tell": 1}, "mean_difference": -0.117, "mean_absolute_difference_as_percent_of_the_mean_size": 22.7, "mean_absolute_difference_in_changes_between_members_as_percent_of_their_mean_size": 115.4}}}, {"quantity": "the reaction energy of the ligand's uptake, to the lowest adsorbed product found, in eV", "methods_and_checks": ["Plane-wave PAW DFT on slabs in the DFT code, with no zero-point terms. A learned potential proposed the structures, r²SCAN+rVV10 converged them, and any other method is a single point on those. This sort of step hasn't been checked against measurements. In a related check of 14 measured bonds of H, O, Cl and I atoms to metals, r²SCAN+rVV10 overbound by a mean 12% (28% in the four with a halogen), where RPBE erred by 5%. RPBE has no dispersion term, so can put a state that dispersion binds, as it does a large adsorbed molecule, far too high. The methods' agreement is therefore also counted without it."], "members": [{"member": "0", "note": "Its own record lists a doubt.", "r²SCAN+rVV10": -0.11, "rev-vdW-DF2": -0.15, "RPBE": -0.12}, {"member": "1", "note": "Its own record lists a doubt.", "r²SCAN+rVV10": 0.37, "rev-vdW-DF2": 0.34, "RPBE": 0.34}, {"member": "2", "note": "Its own record lists a doubt. It counts from a form of the surface 0.41 eV below the prepared one. One of its adsorbed product's ligands still sits in a hollow of the terrace.", "r²SCAN+rVV10": 0.25, "rev-vdW-DF2": 0.21, "RPBE": 0.17}], "agreement": {"margin": 0.03, "all methods but RPBE": {"on_each_member's_sign": {"agree": 3, "disagree": 0}, "on_each_pair's_order": {"agree": 3, "disagree": 0}}, "all methods": {"on_each_member's_sign": {"agree": 3, "disagree": 0}, "on_each_pair's_order": {"agree": 3, "disagree": 0}}, "rev-vdW-DF2 against r²SCAN+rVV10": {"on_each_member's_sign": {"agree": 3, "disagree": 0}, "on_each_pair's_order": {"agree": 3, "disagree": 0}, "mean_difference": -0.0367, "mean_absolute_difference_as_percent_of_the_mean_size": 15.1, "mean_absolute_difference_in_changes_between_members_as_percent_of_their_mean_size": 2.1}, "RPBE against r²SCAN+rVV10": {"on_each_member's_sign": {"agree": 3, "disagree": 0}, "on_each_pair's_order": {"agree": 3, "disagree": 0}, "mean_difference": -0.04, "mean_absolute_difference_as_percent_of_the_mean_size": 16.4, "mean_absolute_difference_in_changes_between_members_as_percent_of_their_mean_size": 14.6}}}, {"quantity": "the desorption energy of the lowest adsorbed product found, in eV", "methods_and_checks": ["Plane-wave PAW DFT on slabs in the DFT code, with no zero-point terms. A learned potential proposed the structures, r²SCAN+rVV10 converged them, and any other method is a single point on those. This sort of step hasn't been checked against measurements. In a related check of 14 measured bonds of H, O, Cl and I atoms to metals, r²SCAN+rVV10 overbound by a mean 12% (28% in the four with a halogen), where RPBE erred by 5%. RPBE has no dispersion term, so can put a state that dispersion binds, as it does a large adsorbed molecule, far too high. The methods' agreement is therefore also counted without it."], "members": [{"member": "0", "note": "Its own record lists a doubt.", "r²SCAN+rVV10": 5.91, "rev-vdW-DF2": 5.64, "RPBE": 4.06}, {"member": "1", "note": "Its own record lists a doubt.", "r²SCAN+rVV10": 5.47, "rev-vdW-DF2": 4.99, "RPBE": 3.05}, {"member": "2", "note": "Its own record lists a doubt. One of its adsorbed product's ligands still sits in a hollow of the terrace.", "r²SCAN+rVV10": 5.49, "rev-vdW-DF2": 4.78, "RPBE": 2.54}], "agreement": {"margin": 0.03, "all methods but RPBE": {"on_each_member's_sign": {"agree": 3, "disagree": 0}, "on_each_pair's_order": {"agree": 2, "disagree": 0, "too_close_to_tell": 1}}, "all methods": {"on_each_member's_sign": {"agree": 3, "disagree": 0}, "on_each_pair's_order": {"agree": 2, "disagree": 0, "too_close_to_tell": 1}}, "rev-vdW-DF2 against r²SCAN+rVV10": {"on_each_member's_sign": {"agree": 3, "disagree": 0}, "on_each_pair's_order": {"agree": 2, "disagree": 0, "too_close_to_tell": 1}, "mean_difference": -0.487, "mean_absolute_difference_as_percent_of_the_mean_size": 8.7, "mean_absolute_difference_in_changes_between_members_as_percent_of_their_mean_size": 100.0}, "RPBE against r²SCAN+rVV10": {"on_each_member's_sign": {"agree": 3, "disagree": 0}, "on_each_pair's_order": {"agree": 2, "disagree": 0, "too_close_to_tell": 1}, "mean_difference": -2.41, "mean_absolute_difference_as_percent_of_the_mean_size": 42.8, "mean_absolute_difference_in_changes_between_members_as_percent_of_their_mean_size": 250.0}}}, {"quantity": "the reaction energy, to the product in the gas, in eV", "methods_and_checks": ["Plane-wave PAW DFT on slabs in the DFT code, with no zero-point terms. A learned potential proposed the structures, r²SCAN+rVV10 converged them, and any other method is a single point on those. This sort of step hasn't been checked against measurements. In a related check of 14 measured bonds of H, O, Cl and I atoms to metals, r²SCAN+rVV10 overbound by a mean 12% (28% in the four with a halogen), where RPBE erred by 5%. RPBE has no dispersion term, so can put a state that dispersion binds, as it does a large adsorbed molecule, far too high. The methods' agreement is therefore also counted without it."], "members": [{"member": "0", "note": "Its own record lists a doubt.", "r²SCAN+rVV10": 5.81, "rev-vdW-DF2": 5.49, "RPBE": 3.94}, {"member": "1", "note": "Its own record lists a doubt.", "r²SCAN+rVV10": 5.84, "rev-vdW-DF2": 5.33, "RPBE": 3.4}, {"member": "2", "note": "Its own record lists a doubt. It counts from a form of the surface 0.41 eV below the prepared one. One of its adsorbed product's ligands still sits in a hollow of the terrace.", "r²SCAN+rVV10": 5.74, "rev-vdW-DF2": 4.99, "RPBE": 2.71}], "agreement": {"margin": 0.03, "all methods but RPBE": {"on_each_member's_sign": {"agree": 3, "disagree": 0}, "on_each_pair's_order": {"agree": 2, "disagree": 0, "too_close_to_tell": 1}}, "all methods": {"on_each_member's_sign": {"agree": 3, "disagree": 0}, "on_each_pair's_order": {"agree": 2, "disagree": 0, "too_close_to_tell": 1}}, "rev-vdW-DF2 against r²SCAN+rVV10": {"on_each_member's_sign": {"agree": 3, "disagree": 0}, "on_each_pair's_order": {"agree": 2, "disagree": 0, "too_close_to_tell": 1}, "mean_difference": -0.527, "mean_absolute_difference_as_percent_of_the_mean_size": 9.1, "mean_absolute_difference_in_changes_between_members_as_percent_of_their_mean_size": 430.0}, "RPBE against r²SCAN+rVV10": {"on_each_member's_sign": {"agree": 3, "disagree": 0}, "on_each_pair's_order": {"agree": 2, "disagree": 0, "too_close_to_tell": 1}, "mean_difference": -2.45, "mean_absolute_difference_as_percent_of_the_mean_size": 42.2, "mean_absolute_difference_in_changes_between_members_as_percent_of_their_mean_size": 1160.0}}}]}